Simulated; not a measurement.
{"formula": "Sc3Pd2PtGa3", "space_group": "P-62m", "property": "orbital make-up of the electronic states", "method": {"name": "r²SCAN, with Löwdin's projections of the states", "program": "our DFT code", "known_error": "In our tests on 61 crystals, our DFT code and VASP agreed within 0.05 eV on a centre and 1 point on a share nine times in ten, but another choice of orbitals often changes a share by 10 to 60% of itself, and typically moves a centre by 0.1 eV, or by 0.3 for an early metal's d and 0.7 for a metal's p."}, "notes": ["Our DFT code projects the states on free atoms' orbitals, made orthogonal by Löwdin's method, and our own script averages over energy, so counts and shares are approximate.", "A shell's centre is the mean energy of the middle 80% of its filled states, over all its element's atoms, and its marks are the means around their 10% and 90% points. Its count includes its share of the bonds, so a formally empty shell has one too.", "Energies are from the Fermi level, and states are counted down to −12 eV, or −17 for Sc 3d, Ga 4s and Ga 4p. A shell may have gaps between its marks, so its centre is a mean and needn't be a level. Weight in a distant band can pull a mark far out, and the centre too.", "Densities of states are of both spins, and are converged to about 5%, except beside narrow peaks and in dips. Those at the Fermi level are averaged over about 0.1 eV, so beside a steep edge they take in its tail.", "The rest of the states lies in shells that aren't named, such as most elements' outer s, or in no orbital, as between the atoms. Most metals' empty p shells aren't projected on, so their neighbours' counts and shares take in part of that weight.", "The d shell of Sc is wide enough to take in part of the neighbours' states, so its weight in the filled states and at the Fermi level can be too high.", "These states are calculated without spin–orbit coupling, which would split Pt 5d."], "structure": {"cell": {"a": 7.249, "c": 3.409}, "sites": [["Sc", "3f", 0.395, 0, 0], ["Pd", "2d", "1/3", "2/3", 0.5], ["Pt", "1a", 0, 0, 0], ["Ga", "3g", 0.7274, 0, 0.5]], "relaxed_in": "r²SCAN", "starting_structure": "a calculated one from the Open Quantum Materials Database"}, "values": {"filled_shells": {"Sc 3d": {"electrons_per_atom": 1.8, "centre_eV": -2.19, "lower_mark_eV": -5.5, "upper_mark_eV": -0.2}, "Pd 4d": {"electrons_per_atom": 9.2, "centre_eV": -3.71, "lower_mark_eV": -4.5, "upper_mark_eV": -2.6}, "Pt 5d": {"electrons_per_atom": 8.9, "centre_eV": -3.82, "lower_mark_eV": -5.5, "upper_mark_eV": -2.1}, "Ga 4s": {"electrons_per_atom": 1.2, "centre_eV": -6.58, "lower_mark_eV": -8.7, "upper_mark_eV": -1.9}, "Ga 4p": {"electrons_per_atom": 2.4, "centre_eV": -2.78, "lower_mark_eV": -6.0, "upper_mark_eV": -0.3}}, "states_at_the_fermi_level_per_eV_per_atom": 0.77, "mean_states_per_eV_per_atom_in_ranges_from_the_fermi_level": {"−1.5 to 0 eV": 0.52, "−0.3 to 0 eV": 0.65, "0 to 0.3 eV": 0.57, "0 to 1.5 eV": 0.43}, "shares_at_the_fermi_level_percent": {"Sc 3d": 44, "Ga 4p": 35, "Pd 4d": 5, "Pt 5d": 5, "Ga 4s": 1, "the rest": 10}, "states_at_the_fermi_level_per_eV_per_atom_of_its_element": {"Sc 3d": 1.03, "Pd 4d": 0.17, "Pt 5d": 0.33, "Ga 4s": 0.021, "Ga 4p": 0.82}}, "ground_state": {"method": "r²SCAN", "program": "our DFT code", "energy_above_hull_meV_per_atom": 27, "magnetic_order": "none"}, "notes_on_the_results": {"notes": ["Within 1.5 eV of the Fermi level the density of states, per eV and atom and averaged over about 0.1 eV, is highest (0.79) at −0.05 eV. It stays above half of that from −0.78 to +0.38 eV. Within 1.5 eV of the Fermi level it is lowest (0.23) at +0.65 eV."]}, "run_times": {"this_property": ["Our DFT code, r²SCAN single point with density of states (9 atoms, 360 k-points, 2,299-point k-mesh for the density of states): 22 s on 16 vCPUs (AMD EPYC)."]}}